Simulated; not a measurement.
{"formula": "TeO2", "space_group": "P-1", "property": "band gap under pressure", "method": {"name": "r²SCAN+rVV10, from cells of slightly less and more volume with the shape and atoms relaxed, at 0 K", "program": "dft", "known_error": "In our tests of r²SCAN on nine mostly stiff crystals without moments, the gap's dE/d ln V was on average 1.0 eV from the measured one and its dE/dP 7 meV per GPa, though a soft crystal's error per GPa can be many times that."}, "notes": ["Its molecules, chains or layers are only weakly bound to one another, so the modulus, and any slope per GPa, is rough.", "The slopes leave out spin–orbit coupling, which can change them.", "The remaining notes are on the crystal's structure and ground state.", "The gap in r²SCAN+rVV10 is typically 20 to 30% too narrow, by our tests."], "structure": {"cell": {"a": 5.586, "b": 6.968, "c": 7.85, "alpha": 107.04, "beta": 93.3, "gamma": 109.71}, "sites": [["Te", "2i", 0.034, 0.0363, 0.2492], ["Te", "2i", 0.2563, 0.6741, 0.9727], ["Te", "2i", 0.3824, 0.6327, 0.4132], ["O", "2i", 0.0251, 0.3487, 0.8869], ["O", "2i", 0.0905, 0.332, 0.2644], ["O", "2i", 0.2585, 0.0039, 0.0766], ["O", "2i", 0.2809, 0.0891, 0.4495], ["O", "2i", 0.382, 0.5144, 0.629], ["O", "2i", 0.4724, 0.6759, 0.1706]], "relaxed_in": "r²SCAN+rVV10", "starting_structure": "a calculated one from the Materials Project"}, "values": {"gap_slope_with_pressure_meV_per_GPa": -32.3, "gap_slope_with_log_volume_eV": 1.09, "least_direct_gap_slope_with_log_volume_eV": 1.63, "hydrostatic_bulk_modulus_GPa": 33.6}, "measured": ["Measured on TeO2 (tetragonal, P41212): bulk modulus 44.45 GPa (293 K, isothermal, Hill average from single-crystal constants, ultrasonic pulse).", "Measured on TeO2 (P41212): bulk modulus 46 GPa.", "Measured on TeO2 (tetragonal, P41212): bulk modulus 43.73 GPa (298 K, adiabatic, Hill average from single-crystal constants, ultrasonic pulse)."], "ground_state": {"method": "r²SCAN+rVV10", "program": "dft", "energy_above_hull_meV_per_atom": 31, "band_gap_eV": 3.02, "band_gap_with_spin_orbit_eV": 2.98, "magnetic_order": "none"}, "notes_on_the_results": {"notes": ["With 2% less and more volume (steps of 0.02 in ln V), and the shape and atoms relaxed, the pressure changes by +0.72 and −0.62 GPa, which is a bulk modulus of 33.6 GPa. Each 1% of volume changes a by 0.70%, b by 0.32% and c by 0.07%, and the angles too.", "The r²SCAN+rVV10 gap changes by −21 meV when squeezed and by +22 meV when stretched, so dE/d ln V is 1.09 eV and dE/dP is −32.3 meV per GPa.", "The least direct gap changes by −33 meV when squeezed and by +32 meV when stretched, so its dE/d ln V is 1.63 eV and its dE/dP is −48.6 meV per GPa.", "The remaining notes are on the crystal's structure and ground state.", "The crystal lies 31 meV per atom above another structure of this formula, a measured one (COD 1530871) in space group P4_32_12, whose strongest bonds, judged by their lengths, form a three-dimensional network."]}, "run_times": {"this_property": ["r²SCAN+rVV10 relaxation in a fixed cell, 11 runs (18 atoms, 140 k-points): from 19 s (3 steps) to 43 s (7 steps) on 16 vCPUs (AMD EPYC), summing to 5.8 min.", "r²SCAN+rVV10 single point with band energies, 3 runs (18 atoms, bands at 73 k-points): from 9 s (36 k-points) to 13 s (48 k-points) on 16 vCPUs (AMD EPYC), summing to 34 s.", "Together these used 1.7 vCPU-hours."]}}